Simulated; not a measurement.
{"formula": "Hf5Mn4In", "space_group": "P4/mmm", "property": "magnetic ground state among collinear orders", "method": {"name": "r²SCAN", "program": "dft", "known_error": "On metals of V to Ni other than oxides and halides in our tests, it told rightly whether a magnet has a net moment or is an antiferromagnet in 82 of 96, made strong magnets' net moments 14% too large on average, and gave moments to 13 of 22 that have no magnetic order. Its competing phases and elements may have used any of our builds. Put on one zero, their energies agreed within 0.13 meV per atom in nine of ten, but about one magnetic run in fifty ended in another state."}, "notes": ["The moments are spins alone, and a site's is that within a sphere whose radius is about 0.4 of its atom's shortest bond.", "A label such as Hf1 counts that element's sites, in the structure's order.", "The values with spin–orbit coupling rest on a further run, with no atom moved and the spins started along c. All the others leave it out.", "Plain r²SCAN's moments in the antiferromagnetic metals that we tested were about right where the measured ones are large, but 1 to 2 μB too high where those are about 2 μB or less. Plain r²SCAN also gives moments, small or large, to many metals that have no magnetic order.", "r²SCAN's large moments on Mn made several metals' volumes over 5% too large in our tests."], "caution": "Some of these results are doubtful; see the notes after them.", "values": {"magnetic_order": "antiferromagnetic", "kind_of_order_is_decided_in_this_method": false, "net_moment_μB_per_formula_unit": 0.0, "site_moments_μB": {"Hf1": [0.46, -0.46], "Hf2": [0.28, -0.28], "Hf3": [0.05, -0.05], "Mn1": [3.44, -3.44], "Mn2": [0.2, -0.2]}, "with_spin_orbit": {"sizes_of_spin_moments_μB": {"Hf": {"from": 0.05, "to": 0.44}, "Mn": {"from": 0.23, "to": 3.49}}}, "without_it_on_the_same_k_points": {"sizes_of_spin_moments_μB": {"Hf": {"from": 0.04, "to": 0.44}, "Mn": {"from": 0.2, "to": 3.49}}}, "list_of_orders": [{"order": "parallel spins", "energy_meV_per_magnetic_atom": 0}, {"order": "the ground state's order (spins opposed in none of the Mn1–Mn1 pairs at 3.20 Å, none at 3.63 Å and all at 13.76 Å)", "energy_meV_per_magnetic_atom": 0.2}, {"order": "spins opposed in none of the Mn1–Mn1 pairs at 3.20 Å, all at 3.63 Å and none at 13.76 Å", "energy_meV_per_magnetic_atom": 50}, {"order": "spins opposed in none of the Mn1–Mn1 pairs at 3.20 Å, all at 3.63 Å and all at 13.76 Å", "energy_meV_per_magnetic_atom": 53}, {"order": "spins opposed in all of the Mn1–Mn1 pairs at 3.20 Å, none at 3.63 Å and all at 13.76 Å", "energy_meV_per_magnetic_atom": 240}]}, "structure": {"cell": {"a": 3.197, "c": 17.42}, "sites": [["Hf", "1a", 0, 0, 0], ["Hf", "2g", 0, 0, 0.2053], ["Hf", "2g", 0, 0, 0.379], ["Mn", "2h", 0.5, 0.5, 0.1045], ["Mn", "2h", 0.5, 0.5, 0.2965], ["In", "1d", 0.5, 0.5, 0.5]], "relaxed_in": "r²SCAN", "starting_structure": "a calculated one from the Alexandria database"}, "ground_state": {"method": "r²SCAN", "program": "dft", "energy_above_hull_meV_per_atom": 125}, "notes_on_the_results": {"notes": ["By their coarse meshes of k-points, the list's energies can be several meV off.", "The magnetic order is undecided, since the lowest states are too close to rank with confidence. One of them has a net moment of 5.2 μB per formula unit, and the values are for another. Spins are parallel out to 13.67 Å, and opposed in all of the Mn1–Mn1 pairs at 13.78 Å and in none at 14.04 Å. That leaves out the Mn atoms with smaller moments. The spins form (001) layers 3.6 to 13.8 Å apart, two up and two down.", "This is the lowest state found from 31 collinear starts. The list's distances and energies, per magnetic atom, are from rougher runs with fewer k-points, on the structure relaxed from parallel spins. With the two compared states relaxed and with the full k-points, this state lies 1.2 meV per magnetic atom below parallel spins. The list leaves out further states, from +71 up. The atoms that count as magnetic here are half of the Mn."]}}